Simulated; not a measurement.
{"formula": "Rb3BAs2", "space_group": "C2/c", "property": "vacancy", "of": {"defect": "Rb vacancy", "site": ["Rb", "4e", 0, 0.1502, 0.25], "charge": 0}, "method": {"name": "r²SCAN+rVV10 supercell, relaxed in a fixed cell", "program": "our DFT code", "known_error": "In 25 pure metals the vacancy's energy was 0.3 eV from the measured one on average and up to 1.1 eV off, and five vacancies other than O's in compounds with a gap were 0.2 to 1.1 eV too low; no alloy or metallic compound was checked, and of magnetic compounds only two oxides, whose O vacancies were 0.3 and 0.9 eV too high."}, "notes": ["It is in a supercell of 60 atoms that repeats every 13.1 Å.", "In the compound the chemical potential of Rb is at most its element's, and wherever it is lower, the vacancy costs less by as much.", "This functional tends to spread holes that may really be localised, with a distortion and a deep level, and no starting structure was made to localise a single one.", "Only the neutral defect was calculated, though in a crystal with a gap a charged one may cost less.", "An element's sites are numbered in the order in which the structure lists them.", "The remaining notes are on the crystal's structure and ground state.", "The gap in r²SCAN+rVV10 is typically 20 to 30% too narrow, by our tests."], "structure": {"cell": {"a": 9.693, "b": 9.356, "c": 9.621, "beta": 111.25}, "sites": [["Rb", "4e", 0, 0.1502, 0.25], ["Rb", "8f", 0.2058, 0.447, 0.9833], ["B", "4e", 0, 0.7833, 0.25], ["As", "8f", 0.126, 0.2201, 0.6421]], "relaxed_in": "r²SCAN+rVV10", "starting_structure": "a calculated one from the Materials Project"}, "values": {"formation_energy_with_its_atom_put_in_its_element_eV": 2.2, "the_same_with_no_atom_moved_eV": 2.52, "element_as": "bcc Rb (space group Im-3m)", "change_of_net_moment_muB": null}, "ground_state": {"method": "r²SCAN+rVV10", "program": "our DFT code", "energy_above_hull_meV_per_atom": 0, "magnetic_order": "none"}, "repeats": [{"of": "a vacancy", "report": ["Where the record gives no value, any figure that this repeat has for it isn't a value either.", "Vacancy of Rb, by VASP in r²SCAN+rVV10, with the atoms where our DFT code left them: 2.19 eV, against bcc Rb (space group Im-3m). VASP was run without spin, since the first relaxation ended with no moment, so it doesn't check the moment.", "It ran on the relaxation's k-points, where it gave 2.19 eV, and takes the first calculation's correction for finer ones and for band filling. Its own bands weren't checked for crowding by electrons or holes.", "The repeat keeps the first calculation's atoms and supercell, so it doesn't show whether a lower form was missed, or test the supercell's size."]}], "notes_on_the_results": {"notes": ["Of the sites that DFT relaxed, the cheapest is Rb1.", "Relaxing moves the nearest atoms: 1 B by 0.16 Å outwards; 6 As by 0.14 Å outwards on average; 2 Rb by 0.40 Å inwards on average.", "It has no moment in this cell, where both spins share an odd number of electrons equally, though a lone vacancy would have at least one unpaired. The crystal's gap in r²SCAN+rVV10 is 1.81 eV, and the vacancy leaves 1.0 holes in the valence band or near it. Electrons or holes crowd the band of so small a cell, and an estimate of that, 0.02 eV, has been taken off the energy.", "A learned potential (PET-OMat) gave DFT its first guesses, and found no other low minimum by pushing the atoms around this vacancy. From the undistorted crystal, DFT reached the same energy. Also relaxed: Rb2, 0.04 eV higher (its largest move is Rb's 0.54 Å)."]}, "run_times": {"this_property": ["The learned potential PET-OMat, relaxations of a supercell with a vacancy (59 atoms, 2 defect positions): 45 s on 16 vCPUs (AMD EPYC).", "Our DFT code, r²SCAN+rVV10 relaxation in a fixed cell, 5 runs (4 k-points): from 16 s (59 atoms, 4 steps) to 1.7 min (60 atoms, 4 steps) on 16 vCPUs, summing to 3.5 min.", "Our DFT code, r²SCAN+rVV10 single point, 13 runs: from 16 s (60 atoms, 8 k-points) to 65 s (59 atoms, 4 k-points, spin-polarised) on 16 vCPUs, summing to 6.9 min.", "Our DFT code, r²SCAN+rVV10 single point, 2 runs (12 atoms): 16 s (20 k-points) and 24 s (40 k-points) on 4 vCPUs (Intel Xeon).", "Together these used 3.0 vCPU-hours.", "Its runs, timed or not, include those on the perfect crystal, but not any shared ones behind its element's energy."]}}